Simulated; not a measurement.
{"series": "Impurities in place of the oxide's cation at interface 1, in a stack of amorphous Ta₂O₅ between TiN(001) electrodes with 5.2 more O per nm², by the element", "what_changes": "the element", "about": "These values are gathered from the members' own records, and the series may have further members that aren't given here. A pair of members is compared in the methods that have both. The methods disagree on it if two put it in opposite orders, each by more than any stated margin, and it's otherwise too close to tell if one is within that margin. Signs are counted likewise. A percentage is null where the mean size is within the margin. Agreement between methods doesn't show that they're right.", "quantities": [{"quantity": "the formation energy at the electrode's Fermi level, with atoms from their elements, in eV", "methods_and_checks": ["Plane-wave PAW DFT, with waves that fade out about a cutoff of 510 eV and end at 561, a shifted 2×2×1 k-mesh and 0.2 eV of Gaussian smearing, extrapolated to none. The meta-GGA r²SCAN relaxed all the atoms, and so did the screened hybrid HSE06 for a defect that was put over 3.5 Å into the oxide. The other values, with the meta-GGA LAK's and the GGA PBEsol's, are single points on r²SCAN's structures. Each functional's last run had a search for lower electronic states, and a free spin unless a note says otherwise. A hybrid gives the oxide the widest gap of these, and is the least suited to the metal. Against 10 measured barriers for electrons, in stacks with stoichiometric interfaces, HSE06 was 1.34 eV off on average (42% of their size), mostly too low. That failed our check, as it did no better between like cases than predicting no change. Against 8 measured barriers for electrons, in stacks with oxidised interfaces, HSE06 was 0.80 eV off on average (25% of their size), mostly too low. That failed our check, as it did no better between like cases than predicting no change. A defect's shift of the barrier had the measured sign in 9 of 9 cases in HSE06, as a median over sites, though 7 of those medians were under 0.1 eV. No formation energy or size of a shift was checked. The cell is neutral, so any charge on the defect comes from the electrodes, whose Fermi level sets it. Every value is for this cell's 8.6 × 10¹³ defects per cm², with no correction to a lone defect. Inside the oxide that density favours smaller charges, lowers a positive defect's levels and raises a negative one's. No value has vibrations or temperature. The site lies 2.6 Å from the electrode's outer plane at interface 1, where Ta168 had six O and one N."], "members": [{"member": "Al", "note": "In r²SCAN the bonding also changed over 5 Å from the defect (O197–Ta231), which is particular to this model, and the bands' shifts include that dipole.", "HSE06": 0.76, "LAK": 0.82, "r²SCAN": 0.86, "PBEsol": 1.16}, {"member": "La", "note": "In r²SCAN the bonding also changed over 5 Å from the defect (Ta162–O233, O173–Ta238, O161–Ta253 and O197–Ta231), which is particular to this model, and the bands' shifts include that dipole. Atoms there moved by up to 0.9 Å, so in another cell the energy could differ by half an eV or more. The barrier's shift is this form's, and not the defect's in general. In r²SCAN another form, in which no atom has left its site, is 0.32 eV higher, and at this cell's density shifts it by +0.41 eV instead of +0.03.", "HSE06": -1.71, "LAK": -1.57, "r²SCAN": -1.56, "PBEsol": -1.34}, {"member": "Si", "HSE06": 1.7, "LAK": 2.05, "r²SCAN": 1.84, "PBEsol": 1.7}, {"member": "Ti", "HSE06": -0.22, "LAK": -0.19, "r²SCAN": -0.17, "PBEsol": -0.05}], "agreement": {"margin": 0.05, "all methods": {"on_each_member's_sign": {"agree": 3, "disagree": 0, "too_close_to_tell": 1}, "on_each_pair's_order": {"agree": 6, "disagree": 0}}, "LAK against HSE06": {"on_each_member's_sign": {"agree": 4, "disagree": 0}, "on_each_pair's_order": {"agree": 6, "disagree": 0}, "mean_difference": 0.145, "mean_absolute_difference_as_percent_of_the_mean_size": 13.2, "mean_absolute_difference_in_changes_between_members_as_percent_of_their_mean_size": 9.3}, "r²SCAN against HSE06": {"on_each_member's_sign": {"agree": 4, "disagree": 0}, "on_each_pair's_order": {"agree": 6, "disagree": 0}, "mean_difference": 0.11, "mean_absolute_difference_as_percent_of_the_mean_size": 10.0, "mean_absolute_difference_in_changes_between_members_as_percent_of_their_mean_size": 3.0}, "PBEsol against HSE06": {"on_each_member's_sign": {"agree": 3, "disagree": 0, "too_close_to_tell": 1}, "on_each_pair's_order": {"agree": 6, "disagree": 0}, "mean_difference": 0.235, "mean_absolute_difference_as_percent_of_the_mean_size": 21.4, "mean_absolute_difference_in_changes_between_members_as_percent_of_their_mean_size": 12.5}}}, {"quantity": "the shift of the electron barrier at the nearer interface, in eV", "methods_and_checks": ["Plane-wave PAW DFT, with waves that fade out about a cutoff of 510 eV and end at 561, a shifted 2×2×1 k-mesh and 0.2 eV of Gaussian smearing, extrapolated to none. The meta-GGA r²SCAN relaxed all the atoms, and so did the screened hybrid HSE06 for a defect that was put over 3.5 Å into the oxide. The other values, with the meta-GGA LAK's and the GGA PBEsol's, are single points on r²SCAN's structures. Each functional's last run had a search for lower electronic states, and a free spin unless a note says otherwise. A hybrid gives the oxide the widest gap of these, and is the least suited to the metal. Against 10 measured barriers for electrons, in stacks with stoichiometric interfaces, HSE06 was 1.34 eV off on average (42% of their size), mostly too low. That failed our check, as it did no better between like cases than predicting no change. Against 8 measured barriers for electrons, in stacks with oxidised interfaces, HSE06 was 0.80 eV off on average (25% of their size), mostly too low. That failed our check, as it did no better between like cases than predicting no change. A defect's shift of the barrier had the measured sign in 9 of 9 cases in HSE06, as a median over sites, though 7 of those medians were under 0.1 eV. No formation energy or size of a shift was checked. The cell is neutral, so any charge on the defect comes from the electrodes, whose Fermi level sets it. Every value is for this cell's 8.6 × 10¹³ defects per cm², with no correction to a lone defect. Inside the oxide that density favours smaller charges, lowers a positive defect's levels and raises a negative one's. No value has vibrations or temperature. The site lies 2.6 Å from the electrode's outer plane at interface 1, where Ta168 had six O and one N."], "members": [{"member": "Al", "note": "In r²SCAN the bonding also changed over 5 Å from the defect (O197–Ta231), which is particular to this model, and the bands' shifts include that dipole.", "HSE06": -0.01, "LAK": 0.0, "r²SCAN": -0.01, "PBEsol": -0.03}, {"member": "La", "note": "In r²SCAN the bonding also changed over 5 Å from the defect (Ta162–O233, O173–Ta238, O161–Ta253 and O197–Ta231), which is particular to this model, and the bands' shifts include that dipole. Atoms there moved by up to 0.9 Å, so in another cell the energy could differ by half an eV or more. The barrier's shift is this form's, and not the defect's in general. In r²SCAN another form, in which no atom has left its site, is 0.32 eV higher, and at this cell's density shifts it by +0.41 eV instead of +0.03.", "HSE06": 0.04, "LAK": 0.04, "r²SCAN": 0.03, "PBEsol": 0.01}, {"member": "Si", "HSE06": -0.16, "LAK": -0.15, "r²SCAN": -0.16, "PBEsol": -0.17}, {"member": "Ti", "HSE06": 0.17, "LAK": 0.17, "r²SCAN": 0.16, "PBEsol": 0.14}], "agreement": {"margin": 0.02, "all methods": {"on_each_member's_sign": {"agree": 2, "disagree": 0, "too_close_to_tell": 2}, "on_each_pair's_order": {"agree": 6, "disagree": 0}}, "LAK against HSE06": {"on_each_member's_sign": {"agree": 3, "disagree": 0, "too_close_to_tell": 1}, "on_each_pair's_order": {"agree": 6, "disagree": 0}, "mean_difference": 0.005, "mean_absolute_difference_as_percent_of_the_mean_size": 5.3, "mean_absolute_difference_in_changes_between_members_as_percent_of_their_mean_size": 3.8}, "r²SCAN against HSE06": {"on_each_member's_sign": {"agree": 3, "disagree": 0, "too_close_to_tell": 1}, "on_each_pair's_order": {"agree": 6, "disagree": 0}, "mean_difference": -0.005, "mean_absolute_difference_as_percent_of_the_mean_size": 5.3, "mean_absolute_difference_in_changes_between_members_as_percent_of_their_mean_size": 3.8}, "PBEsol against HSE06": {"on_each_member's_sign": {"agree": 2, "disagree": 0, "too_close_to_tell": 2}, "on_each_pair's_order": {"agree": 6, "disagree": 0}, "mean_difference": -0.0225, "mean_absolute_difference_as_percent_of_the_mean_size": 23.7, "mean_absolute_difference_in_changes_between_members_as_percent_of_their_mean_size": 6.7}}}]}